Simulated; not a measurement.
{"formula": "VMn2Ru3", "space_group": "P4/mmm", "property": "magnetic moments under pressure", "method": {"name": "r²SCAN, from cells of slightly less and more volume with the shape and atoms relaxed, at 0 K", "program": "dft", "known_error": "In our tests of r²SCAN on three strongly magnetic metals, the net moment's fall with pressure was within 12% of the measured one in two of them, but three times too small in YFe₂, and in 29 crystals whose d ln m/d ln V was 1 or more, another meta-GGA found no magnetic order in half, and typically differed by a factor of two in the rest."}, "notes": ["r²SCAN can give V, Cr or Mn moments that are too large, or that the real metal lacks, and may then make it far too soft. In one test, on ten metals in which a third or more of the atoms were of those elements and had at least 1 μB, three bulk moduli were 24 to 43% below the measured ones, and the rest within 18%.", "The remaining notes are on the crystal's structure and ground state.", "r²SCAN can give a metal moments that are too large, or that the real one lacks, and can choose the wrong order.", "r²SCAN's large moments on Mn made several metals' volumes over 5% too large in our tests."], "values": {"log_moment_slope_with_log_volume": 0.75, "hydrostatic_bulk_modulus_GPa": 217}, "structure": {"cell": {"a": 3.006, "c": 8.969}, "sites": [["V", "1a", 0, 0, 0], ["Mn", "2g", 0, 0, 0.3359], ["Ru", "1d", 0.5, 0.5, 0.5], ["Ru", "2h", 0.5, 0.5, 0.159]], "relaxed_in": "r²SCAN", "starting_structure": "a calculated one from the Alexandria database"}, "ground_state": {"method": "r²SCAN", "program": "dft", "energy_above_hull_meV_per_atom": 0, "magnetic_order": "antiferromagnetic"}, "notes_on_the_results": {"notes": ["With 2% less and more volume (steps of 0.02 in ln V), and the shape and atoms relaxed, in the same magnetic order, the pressure changes by +4.56 and −4.12 GPa, which is a bulk modulus of 217 GPa. Each 1% of volume changes a by 0.29% and c by 0.42%.", "The integral of the spin density's size, which is 1.41 μB per atom, changes by −1.49% when squeezed and by +1.50% when stretched, so d ln m/d ln V is 0.75."]}, "run_times": {"this_property": ["r²SCAN relaxation in a fixed cell, 7 runs (12 atoms, 512 k-points, spin-polarised): from 19 s (1 step) to 47 s (4 steps) on 16 vCPUs (AMD EPYC), summing to 3.8 min."]}}